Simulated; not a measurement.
{"formula": "Sr2ZnN2", "space_group": "I4/mmm", "property": "doping limits", "method": {"name": "r²SCAN supercells of the charged native defects, at one k-point, corrected for their size, and set against HSE06's band edges", "program": "VASP 6.6.1, with our DFT code for the band edges and the permittivity, and pydefect 0.10.1 for the correction", "known_error": "Where two crystals' limits differed by 0.75 eV or more, the one with the lower value had reached the higher measured carrier density in 26 of 26 p-type pairs, mostly against three oxides, and 36 of 47 n-type ones, and in wide gaps the limits can be too hopeful by 0.7 eV or more."}, "notes": ["The limits are from vacancies of Sr, Zn and N; interstitial Sr, Zn and N; the antisites N on Sr, N on Zn, Sr on N and Zn on N. Net charges are in brackets, with any spin. With its electrons paired, each is taken at its usual charges, or, if it has none, at growing charges of both signs, up to one that is too great for it, and beyond 4 only as far as its ions' full charges lead. Unpaired electrons are tried where one of those states has a level for them. A listed state needn't be the defect's stable one anywhere in the gap, and at a high charge may include carriers that the host traps beside it. The supercell has 60 atoms, and its images lie 10.9 Å apart. There, at one mean-value k-point, away from Γ, VASP relaxed 73 defect structures with PBEsol, and then, with r²SCAN, each defect's best at each charge that it held. A relaxation stops, often at its first step in the second functional, once it is predicted to gain under 4 meV more in the first or 8 meV in the second, and that gain is counted. One that runs out of steps may have up to 50 meV left. The size correction (after Kumagai and Oba) uses a static permittivity of 15.4.", "A limit is the Fermi level at which the first of these native defects costs nothing, and says nothing of whether a dopant dissolves or is shallow.", "The remaining notes are on the crystal's structure and ground state.", "The gap in r²SCAN is typically 20 to 30% too narrow, by our tests."], "values": {"host_band_gap_eV": 1.67, "p_type_limit_above_valence_band_eV": 0.71, "n_type_limit_below_conduction_band_eV": -0.97, "growth_for_these_limits": "the best for each doping"}, "structure": {"cell": {"a": 3.853, "c": 12.773}, "sites": [["Sr", "4e", 0, 0, 0.3415], ["Zn", "2a", 0, 0, 0], ["N", "4e", 0, 0, 0.1425]], "relaxed_in": "r²SCAN", "starting_structure": "a measured one from the Crystallography Open Database"}, "ground_state": {"method": "r²SCAN", "program": "our DFT code", "energy_above_hull_meV_per_atom": 0, "magnetic_order": "none"}, "notes_on_the_results": {"notes": ["Aligned by the mean electrostatic potential, HSE06's valence-band top lies 0.50 eV below r²SCAN's, and its conduction-band bottom 0.04 eV above r²SCAN's, whose gap is 1.13 eV with the supercell's settings. The chemical potentials are bounded by the crystal's competing phases, calculated in our DFT code with r²SCAN at 0 K, and by N₂ at 1000 K and 1 bar, with free energies from CODATA and the NIST-JANAF tables. Any lower form of its own formula is ignored.", "p-type limit: 0.71 eV, counted from the valence-band top into the gap. With the Fermi level there, the N vacancy (+) costs nothing. This is in the growth that favours p-type doping most, with chemical potentials, counted from the elements at 0 K, of −0.51 eV for Sr, −0.54 eV for Zn and −1.03 eV for N, in equilibrium with N₂ gas at 1000 K and 1 bar and solid Sr₂N from the Materials Project.", "In that growth, with the Fermi level at the valence-band top, the formation energies, in the order in which the donors would pin it, are −0.71 eV for the N vacancy (+), 0.39 eV for N on Zn (2+, spin 1/2), 1.00 eV for Sr on N (3+), 0.83 eV for interstitial Zn (2+), 1.73 eV for interstitial Sr (2+), 0.89 eV for N on Zn (+), 1.81 eV for Zn on N (+), 2.07 eV for interstitial N (+) and 5.85 eV for N on Sr (+). Around the N vacancy (+), its nearest Zn (at first 1.82 Å away) moves about 0.1 Å inwards.", "n-type limit: −0.97 eV, counted from the conduction-band bottom into the gap, and so inside the band. Only with the Fermi level there would interstitial N (3−) cost nothing. This is in the growth that favours n-type doping most, with chemical potentials, counted from the elements at 0 K, of −0.36 eV for Sr, −0.24 eV for Zn and −1.33 eV for N, in equilibrium with solid Sr₂N from the Materials Project and solid SrZn₅ from the Materials Project.", "In that growth, with the Fermi level at the conduction-band bottom, the formation energies, in the order in which the acceptors would pin it, are 2.91 eV for interstitial N (3−), 2.12 eV for the Zn vacancy (2−), 3.62 eV for Zn on N (3−), 2.75 eV for interstitial N (2−, spin 1/2), 2.77 eV for the Sr vacancy (2−), 2.88 eV for Zn on N (2−, spin 1/2), 7.21 eV for N on Sr (5−), 6.68 eV for N on Sr (4−, spin 1/2), 5.70 eV for N on Sr (3−), 2.39 eV for Zn on N (−, spin 1), 2.43 eV for interstitial N (−), 2.48 eV for the Zn vacancy (−, spin 1/2), 5.43 eV for N on Sr (2−, spin 1/2), 5.46 eV for Sr on N (−) and 5.92 eV for N on Sr (−). Where a defect costs more at a greater charge, by these energies it never takes that charge with the Fermi level in the gap. Interstitial N (3−) has 2 Zn at 1.94 Å and 4 Sr at 2.59 Å.", "The N vacancy (3+), the N vacancy (2+), interstitial N (3+), interstitial N (2+), N on Sr (3+), N on Sr (2+), N on Zn (3+), Sr on N (5+), Sr on N (4+), Zn on N (3+) and Zn on N (2+) are left out, since each doesn't hold that charge here, and takes electrons from the valence band or from distant atoms. Sr on N (+), the N vacancy (3−), the N vacancy (−), the N vacancy (2−), N on Zn (−), Sr on N (3−) and Sr on N (2−) are left out, since each doesn't hold that charge here, and gives electrons to the conduction band or to distant atoms. Whether a defect holds a charge was tested only in PBEsol or r²SCAN, so a state that is left out might be held with the Fermi level between r²SCAN's band edge and HSE06's. A hole or an electron in a wide orbital that is made of a band's own states is taken to move with that band's edge from r²SCAN to HSE06. The formation energies above include that change, which is 0.17 eV for Sr on N (−), 0.09 eV for Zn on N (3−) and 0.04 eV for Zn on N (2−, spin 1/2). Far inside a band, a charge state that wasn't calculated can form first. So may one that the defect doesn't hold at the band's edge. Such a limit can therefore be too hopeful, by up to about 1 eV."]}, "run_times": {"this_property": ["Our DFT code, r²SCAN single point (5 atoms, 100 k-points): 5 s on 4 vCPUs (AMD EPYC).", "Our DFT code, HSE06 single point with band energies (5 atoms, 147 k-points, bands at 3 k-points): 39 s on 16 vCPUs (AMD EPYC).", "Our DFT code, r²SCAN single point with band energies (5 atoms, 243 k-points, bands at 4 k-points): 7 s on 4 vCPUs (AMD EPYC).", "Our DFT code, r²SCAN DFPT Γ-point phonons, permittivity and Born charges with their ground state (5 atoms, 243 k-points, further k-points of its own for the field's response): 18 s on 16 vCPUs (AMD EPYC).", "pydefect, finite-size charge corrections, 98 runs: 2 to 4 s each on 4 vCPUs, summing to 4.0 min.", "Its runs, timed or not, include those on the perfect crystal, and any on an element, but not those behind its hull of competing phases."]}}